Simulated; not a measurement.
{"formula": "La3AgSiSe7", "space_group": "P6_3", "property": "point defect", "of": {"defect": "Si vacancy"}, "method": {"name": "HSE06 supercell at one k-point, with the atoms held where r²SCAN left them after a search in PBEsol, and corrected for its size", "program": "VASP 6.6.1, with our DFT code for the band gap and the permittivities, and pydefect 0.10.1 for the correction"}, "notes": ["Charges from +2 to −4 were calculated, in a supercell of 48 atoms whose images lie 10.9 Å apart. There, at one mean-value k-point, away from Γ, VASP relaxed 45 defect structures with PBEsol, and then, with r²SCAN, the best at each charge that the defect held. A relaxation stops, often at its first step in the second functional, once it is predicted to gain under 4 meV more in the first or 8 meV in the second, and that gain is counted. One that runs out of steps may have up to 50 meV left. The size correction (after Kumagai and Oba) uses a static permittivity of 15.5 to 16.1 by axis.", "At a charge of −2 or above, the vacancy's holes can bond the anions around it in many ways. So further starting structures brought those anions together, or moved one towards the empty site. The most promising new structures, if any, were also relaxed in r²SCAN, and count where it finds them clearly lower. A still lower one isn't ruled out. Much of the conduction-band bottom lies on La, whose 4f levels r²SCAN misplaces, so the defect's levels are less sure than usual.", "The remaining notes are on the crystal's structure and ground state.", "r²SCAN puts Cu's and Ag's filled d levels too high, so such a compound's gap is typically 0.6 to 1.1 eV too narrow, and can close."], "caution": "Some of these results are doubtful; see the notes after them.", "values": {"host_band_gap_eV": 2.36, "stable_charges": [2, 0, -2, -4], "transition_levels": [{"charges": "+2/0", "above_valence_band_eV": 0.86, "below_conduction_band_eV": 1.5}, {"charges": "0/-2", "above_valence_band_eV": 1.24, "below_conduction_band_eV": 1.12}, {"charges": "-2/-4", "above_valence_band_eV": 1.8, "below_conduction_band_eV": 0.56}]}, "structure": {"cell": {"a": 10.9, "c": 6.103}, "sites": [["Ag", "2a", 0, 0, 0], ["La", "6c", 0.1247, 0.3578, 0.4606], ["Si", "2b", "1/3", "2/3", 0.8696], ["Se", "2b", "1/3", "2/3", 0.2381], ["Se", "6c", 0.0916, 0.266, 0.9745], ["Se", "6c", 0.1125, 0.5884, 0.7249]], "relaxed_in": "r²SCAN", "starting_structure": "a measured one from the Crystallography Open Database"}, "ground_state": {"method": "r²SCAN", "program": "our DFT code", "energy_above_hull_meV_per_atom": 0, "magnetic_order": "none"}, "notes_on_the_results": {"notes": ["VASP then ran HSE06 on eight of the defect's structures and on the perfect cell, with the atoms held. Those are the states that were stable in r²SCAN or might become so, and the hybrid hasn't tested any other charge. The valence-band top is the perfect cell's highest level, moved by r²SCAN's step from its k-point to the true top, and the gap of 2.4 eV is HSE06's by our DFT code.", "As the Fermi level rises through the gap, the defect's charge goes from +2 to 0, then −2, then −4. (+2/0) lies 0.86 eV above the valence-band top and 1.50 eV below the conduction-band bottom. It takes more than one electron at once (negative U), and there the charge +1 lies 0.12 eV higher. (0/−2) lies 1.24 eV above the valence-band top and 1.12 eV below the conduction-band bottom. It takes more than one electron at once (negative U), and there the charge −1 lies 0.36 eV higher. (−2/−4) lies 1.80 eV above the valence-band top and 0.56 eV below the conduction-band bottom. It takes more than one electron at once (negative U), and there the charge −3 lies 0.44 eV higher.", "Counting from the valence-band top, the study from r²SCAN's energies, in the same gap, has (+2/+1) at 0.75 eV; (+1/0) at 0.79 eV; (0/−2) at 1.11 eV; (−2/−4) at 1.66 eV.", "At a charge of −4, its 4 nearest Se (at first 2.25 to 2.29 Å away) move about 0.2 Å outwards. At a charge of −2, one Se atom nearby moves 1.2 Å, and then has 1 Se at 2.41 Å. At a charge of 0, one Se atom nearby moves 1.6 Å towards the site, and then has 2 Se at 2.38 to 2.41 Å. At a charge of +2, one Se atom nearby moves 2.1 Å, into the empty site, and then has 3 Se at 2.41 Å.", "At a charge of +2 it has in effect become Se on Si's site beside a vacancy of Se. No barrier to that change was calculated, so a plain vacancy may persist, with other levels. Only the nearest neighbours are listed, so longer bonds may be left out.", "The remaining notes are on the crystal's structure and ground state.", "Its volume ends 8% larger than in the measured structure from which it began, which is beyond the usual error."], "on_the_method": {"known_error": "This sort of defect wasn't checked systematically, but donors' levels deeper than 0.1 eV were 0.3 eV from measured ones on average, and anion vacancies' 0.5 eV."}}, "run_times": {"this_property": ["Our DFT code, r²SCAN single point (24 atoms, 36 k-points): 45 s on 4 vCPUs (Intel Xeon).", "Our DFT code, HSE06 single point with band energies (24 atoms, 36 k-points, bands at 2 k-points): 6.8 min on 32 vCPUs (Intel Xeon).", "Our DFT code, r²SCAN single point with band energies (24 atoms, 45 k-points, bands at 4 k-points): 52 s on 4 vCPUs (Intel Xeon).", "Our DFT code, r²SCAN DFPT Γ-point phonons, permittivity and Born charges with their ground state (24 atoms, 45 k-points, further k-points of its own for the field's response): 3.1 min on 16 vCPUs (AMD EPYC).", "pydefect, finite-size charge corrections, 58 runs: 2 to 4 s each on 4 vCPUs, summing to 2.3 min.", "Its runs, timed or not, include those on the perfect crystal, and the semilocal search for the defect's structures."]}}